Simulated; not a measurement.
{"formula": "Hf3ZrPt4", "space_group": "Pm", "property": "electric field gradients and quadrupole couplings", "method": {"name": "r²SCAN", "program": "dft", "known_error": "These runs use's own PAW data, which differ from the ground state's."}, "notes": ["The gradients are for atoms at rest. Vzz is the tensor's principal value of largest size. A coupling is the size of eQVzz/h, for the isotope's tabulated quadrupole moment Q (Stone, IAEA, INDC(NDS)-0833, 2021). A site's number counts its element's sites in the structure's order.", "Spin–orbit coupling is left out, which can move the gradients at and beside Hf and Pt. In our tests it moved some heavy elements' by next to nothing, and Bi's in Bi₂Se₃ by over half."], "caution": "Some of these results are doubtful; see the notes after them.", "structure": {"cell": {"a": 5.435, "b": 4.353, "c": 6.344, "beta": 90.69}, "sites": [["Hf", "1a", 0, 0, 0], ["Hf", "1a", 0.2133, 0, 0.4993], ["Hf", "1b", 0.4982, 0.5, 0.1467], ["Zr", "1b", 0.7112, 0.5, 0.6453], ["Pt", "1a", 0.5162, 0, 0.872], ["Pt", "1a", 0.6932, 0, 0.3636], ["Pt", "1b", 0.0198, 0.5, 0.2767], ["Pt", "1b", 0.1924, 0.5, 0.7782]], "relaxed_in": "r²SCAN", "starting_structure": "a guess, made by putting other elements into another crystal's structure, and relaxing or resizing it with learned potentials"}, "values": {"sites": {"Hf1": {"Vzz_1e21_V_per_m2": -14.2, "asymmetry": 0.96, "isotope": "177Hf", "quadrupole_coupling_size_MHz": 1158, "highest_NQR_line_MHz": 224}, "Hf2": {"Vzz_1e21_V_per_m2": -12.9, "asymmetry": 0.82, "isotope": "177Hf", "quadrupole_coupling_size_MHz": 1055, "highest_NQR_line_MHz": 210}, "Hf3": {"Vzz_1e21_V_per_m2": 12.3, "asymmetry": 0.97, "isotope": "177Hf", "quadrupole_coupling_size_MHz": 1006, "highest_NQR_line_MHz": 194}, "Zr": {"Vzz_1e21_V_per_m2": -6.24, "asymmetry": 0.97, "isotope": "91Zr", "quadrupole_coupling_size_MHz": 26.6, "highest_NQR_line_MHz": 7.06}, "Pt1": {"Vzz_1e21_V_per_m2": 31.6, "asymmetry": 0.01, "Vzz_axis": "at 90° to its shortest bond (to Hf)"}, "Pt2": {"Vzz_1e21_V_per_m2": 31.6, "asymmetry": 0.22, "Vzz_axis": "at 87° to its shortest bond (to Hf)"}, "Pt3": {"Vzz_1e21_V_per_m2": 32.2, "asymmetry": 0.08, "Vzz_axis": "at 88° to its shortest bond (to Hf)"}, "Pt4": {"Vzz_1e21_V_per_m2": 30.1, "asymmetry": 0.12, "Vzz_axis": "at 87° to its shortest bond (to Zr)"}}}, "ground_state": {"method": "r²SCAN", "program": "dft", "energy_above_hull_meV_per_atom": 19, "magnetic_order": "none"}, "notes_on_the_results": {"notes": ["By Löwdin's projections in the DFT code, Pt1's d orbitals hold 8.88 electrons, and dxy + dx²−y² − (dxz + dyz)/2 − dz² is −0.06, with z along the axis of Vzz; Pt2's d orbitals hold 8.87 electrons, and dxy + dx²−y² − (dxz + dyz)/2 − dz² is −0.06, with z along the axis of Vzz; Pt3's d orbitals hold 8.87 electrons, and dxy + dx²−y² − (dxz + dyz)/2 − dz² is −0.06, with z along the axis of Vzz. These counts move charge from anions to cations, so they compare only between sites with like neighbours, and to about 0.03 electron. A positive imbalance makes Vzz more positive, but uneven p orbitals, which aren't counted, often outweigh it.", "The gradient at Pt1, Pt2, Pt3 and Pt4 is what is left of large parts that cancel.", "At Hf1, Hf2, Hf3 and Zr, a coarser mesh of k-points may change the gradient by up to a quarter, or by 0.04 × 10²¹ V/m² where it is small.", "We haven't compared a gradient at Pt1, Pt2, Pt3 and Pt4 with measurement, so the known error doesn't cover it.", "Where the asymmetry is near 1, Vzz's sign and axis say little."]}, "run_times": {"this_property": ["r²SCAN single point with electric field gradients (8 atoms, 2,574 k-points): 3.4 min on 16 vCPUs (Intel Xeon).", "r²SCAN single point with electric field gradients on a coarser k-mesh as a check (8 atoms, 1,200 k-points): 5.7 min on 4 vCPUs (Intel Xeon).", "r²SCAN single point (8 atoms, 576 k-points): 33 s on 16 vCPUs (AMD EPYC).", "Together these used 85 vCPU-minutes."]}}